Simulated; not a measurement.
{"formula": "MoC", "space_group": "P6_3/mmc", "property": "relaxed structure and ground state", "method": {"name": "B3LYP", "program": "dft", "in_general": "The crystal is relaxed with density functional theory in a plane-wave PAW code, using B3LYP, a hybrid functional that was fitted to molecules, with a fifth of exact exchange, with spin. DFT starts from a learned potential's guess (PET-MAD or PET-OMat) where that lies near the starting structure, and from the starting structure too where the guess goes far. A few collinear magnetic orders are tried wherever a moment survives, and the relaxation keeps the starting symmetry unless such an order lowers it. All this is at 0 K, for perfectly ordered crystals, without zero-point energy, spin–orbit coupling, a Hubbard U or long-range dispersion forces. Here r²SCAN relaxes each crystal first and searches its magnetic orders. B3LYP then relaxes it again on a coarser k-mesh, and its energy is corrected to the usual mesh by the change that r²SCAN shows between the two. In HSE06, where we tested it, that leaves an error of about 2 meV per atom in an insulator, and up to 20 in a metal. Where both functionals give a crystal no moments and a gap of over 0.15 eV, and r²SCAN shows that the coarser mesh displaces its structure, that is corrected in the same way."}, "notes": ["B3LYP began from r²SCAN's result, and ran on a coarser k-mesh. Its energy is corrected to the usual mesh by the change that r²SCAN shows between the two, which in a metal leaves it uncertain by 5 to 20 meV per atom."], "values": {"volume_Å3_per_atom": 10.59, "density_g_per_cm3": 8.46, "formation_energy_eV_per_atom": 0.211, "band_gap_eV": 0.0, "magnetic_order": "none"}, "structure": {"cell": {"a": 3.041, "c": 10.583}, "sites": [["Mo", "4f", "1/3", "2/3", 0.6195], ["C", "2a", 0, 0, 0], ["C", "2c", "1/3", "2/3", 0.25]], "relaxed_in": "B3LYP", "starting_structure": "a calculated one from the Materials Project", "before_relaxation": {"space_group": "P6_3/mmc", "cell": {"a": 2.993, "c": 10.93}, "sites": [["Mo", "4f", "1/3", "2/3", 0.6212], ["C", "2a", 0, 0, 0], ["C", "2c", "1/3", "2/3", 0.25]]}}, "notes_on_the_results": {"notes": ["Relaxed MoC: space group P6_3/mmc, 8 atoms in the primitive cell, 10.59 Å³ per atom, 8.46 g/cm³", "Neighbours: Mo has 6 C (3 at 2.16 and 3 at 2.23 Å) and 10 Mo (1 at 2.76, 6 at 3.04 and 3 at 3.08 Å) [MoC₆ octahedron, angles 86 to 92°]. C1 has 6 Mo at 2.16 Å. C2 has 6 Mo at 2.23 Å.", "DFT ends in this structure both from the starting structure and from a learned potential's guess. Those two relaxations were in r²SCAN, from whose result B3LYP went on.", "Formation energy: 0.211 eV per atom, from bcc Mo (space group Im-3m) and graphite (space group P6_3/mmc).", "Magnetism: no moments. No lower state with moments came from a search in r²SCAN, or from a start with high spins in B3LYP.", "r²SCAN had relaxed the crystal to 10.46 Å³ per atom.", "Band gap (B3LYP): none, so it is a metal."]}, "run_times": {"this_calculation": ["The learned potential PET-MAD, first guess at the structure, which DFT may not use (8 atoms): 12 s on 4 vCPUs (AMD EPYC).", "r²SCAN single point, 12 runs (8 atoms): from 3 s (576 k-points, light settings) to 7 s (576 k-points, spin-polarised, light settings) on 4 vCPUs (AMD EPYC), summing to 59 s.", "r²SCAN single point, 2 runs (16 atoms, 288 k-points, spin-polarised, light settings): 8 to 9 s each on 16 vCPUs (Intel Xeon).", "r²SCAN relaxation, 2 runs (8 atoms): 5 s (243 k-points, 6 steps) and 9 s (576 k-points, 10 steps) on 4 vCPUs (AMD EPYC).", "r²SCAN relaxation (8 atoms, 1,280 k-points, 6 steps): 5 s on 16 vCPUs (Intel Xeon).", "B3LYP single point, 3 runs (8 atoms, 192 k-points): from 18 s to 1.9 min (spin-polarised) on 16 vCPUs, summing to 3.2 min.", "B3LYP relaxation (8 atoms, 192 k-points, 5 steps): 1.7 min on 16 vCPUs (AMD EPYC).", "Together these used 91 vCPU-minutes."]}}